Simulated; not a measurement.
{"series": "Na in the voids of amorphous diborides", "what_changes": "the metal", "about": "These values are gathered from the members' own records, and the series may have further members that aren't given here. A pair of members is compared in the methods that have both. The methods disagree on it if two put it in opposite orders, each by more than any stated margin, and it's otherwise too close to tell if one is within that margin. Signs are counted likewise. A percentage is null where the mean size is within the margin. Agreement between methods doesn't show that they're right.", "quantities": [{"quantity": "the mean solution energy of an extra atom that was put into a void, against its element, in eV", "methods_and_checks": ["Plane-wave PAW DFT, on paths that a learned potential proposed, in cells of 100 to 120 atoms that learned potentials quenched. The other methods are single points on them, and PBEsol's and RPBE's are scaled to their own volumes. This missed its check. It rests on three loose measurements of Cu's activation energy, with a mark of 25% on average. The last probably includes the energy of solution, and our mean top over the element is 58% under it. We found no value that we could use for amorphous Ta–N, Ta–Si–N, Ti–Si–N, W–N or a carbide. In 32 scored cases in metallic glasses the same barrier was on average 53% off, and too low in all. So these single hops' barriers and rates shouldn't be taken for those of long-range diffusion. No solution energy was checked. Sites differ, so in nitrides and carbides a case's mean solution energy has a standard error of about 0.24 eV (34% of its typical size), and its mean barrier one of 0.23 eV (18%). In other hosts those are 0.16 eV (26%) and 0.18 eV (16%)."], "members": [{"member": "amorphous TiB₂", "note": "In 1 of 6 places it took a host atom's site. Its record has doubts on 3 of 6 places.", "PBEsol": 1.25, "RPBE": 1.43}, {"member": "amorphous ZrB₂", "note": "In 2 of 6 places it took a host atom's site.", "PBEsol": 2.25, "RPBE": 2.27}]}, {"quantity": "the mean barrier of the lowest single hop that was found from where it came to rest, in eV", "methods_and_checks": ["Plane-wave PAW DFT, on paths that a learned potential proposed, in cells of 100 to 120 atoms that learned potentials quenched. The other methods are single points on them, and PBEsol's and RPBE's are scaled to their own volumes. This missed its check. It rests on three loose measurements of Cu's activation energy, with a mark of 25% on average. The last probably includes the energy of solution, and our mean top over the element is 58% under it. We found no value that we could use for amorphous Ta–N, Ta–Si–N, Ti–Si–N, W–N or a carbide. In 32 scored cases in metallic glasses the same barrier was on average 53% off, and too low in all. So these single hops' barriers and rates shouldn't be taken for those of long-range diffusion. No solution energy was checked. Sites differ, so in nitrides and carbides a case's mean solution energy has a standard error of about 0.24 eV (34% of its typical size), and its mean barrier one of 0.23 eV (18%). In other hosts those are 0.16 eV (26%) and 0.18 eV (16%)."], "members": [{"member": "amorphous TiB₂", "note": "In 1 of 6 places it took a host atom's site. Its record has doubts on 3 of 6 places.", "r²SCAN": 3.65, "PBEsol": 3.82, "RPBE": 3.53}, {"member": "amorphous ZrB₂", "note": "In 2 of 6 places it took a host atom's site.", "r²SCAN": 2.73, "PBEsol": 2.81, "RPBE": 2.62}], "agreement": {"margin": 0.05, "all methods": {"on_each_member's_sign": {"agree": 2, "disagree": 0}, "on_each_pair's_order": {"agree": 1, "disagree": 0}}, "PBEsol against r²SCAN": {"on_each_member's_sign": {"agree": 2, "disagree": 0}, "on_each_pair's_order": {"agree": 1, "disagree": 0}, "mean_difference": 0.125, "mean_absolute_difference_as_percent_of_the_mean_size": 3.9, "mean_absolute_difference_in_changes_between_members_as_percent_of_their_mean_size": 9.8}, "RPBE against r²SCAN": {"on_each_member's_sign": {"agree": 2, "disagree": 0}, "on_each_pair's_order": {"agree": 1, "disagree": 0}, "mean_difference": -0.115, "mean_absolute_difference_as_percent_of_the_mean_size": 3.6, "mean_absolute_difference_in_changes_between_members_as_percent_of_their_mean_size": 1.1}}}, {"quantity": "the mean energy at that hop's top, against the guest's element, in eV", "methods_and_checks": ["Plane-wave PAW DFT, on paths that a learned potential proposed, in cells of 100 to 120 atoms that learned potentials quenched. The other methods are single points on them, and PBEsol's and RPBE's are scaled to their own volumes. This missed its check. It rests on three loose measurements of Cu's activation energy, with a mark of 25% on average. The last probably includes the energy of solution, and our mean top over the element is 58% under it. We found no value that we could use for amorphous Ta–N, Ta–Si–N, Ti–Si–N, W–N or a carbide. In 32 scored cases in metallic glasses the same barrier was on average 53% off, and too low in all. So these single hops' barriers and rates shouldn't be taken for those of long-range diffusion. No solution energy was checked. Sites differ, so in nitrides and carbides a case's mean solution energy has a standard error of about 0.24 eV (34% of its typical size), and its mean barrier one of 0.23 eV (18%). In other hosts those are 0.16 eV (26%) and 0.18 eV (16%)."], "members": [{"member": "amorphous TiB₂", "note": "In 1 of 6 places it took a host atom's site. Its record has doubts on 3 of 6 places.", "r²SCAN": 4.84, "PBEsol": 5.06, "RPBE": 4.96}, {"member": "amorphous ZrB₂", "note": "In 2 of 6 places it took a host atom's site.", "r²SCAN": 4.8, "PBEsol": 5.06, "RPBE": 4.89}], "agreement": {"margin": 0.05, "all methods": {"on_each_member's_sign": {"agree": 2, "disagree": 0}, "on_each_pair's_order": {"agree": 0, "disagree": 0, "too_close_to_tell": 1}}, "PBEsol against r²SCAN": {"on_each_member's_sign": {"agree": 2, "disagree": 0}, "on_each_pair's_order": {"agree": 0, "disagree": 0, "too_close_to_tell": 1}, "mean_difference": 0.24, "mean_absolute_difference_as_percent_of_the_mean_size": 5.0, "mean_absolute_difference_in_changes_between_members_as_percent_of_their_mean_size": null}, "RPBE against r²SCAN": {"on_each_member's_sign": {"agree": 2, "disagree": 0}, "on_each_pair's_order": {"agree": 0, "disagree": 0, "too_close_to_tell": 1}, "mean_difference": 0.105, "mean_absolute_difference_as_percent_of_the_mean_size": 2.2, "mean_absolute_difference_in_changes_between_members_as_percent_of_their_mean_size": null}}}]}